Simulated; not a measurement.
{"formula": "Cs2Rh3S4", "space_group": "Fmmm", "property": "effective masses", "method": {"name": "r²SCAN+rVV10 without spin–orbit coupling or phonons, as the bare bands' conductivity masses, averaged over each edge's carriers at 300 K", "program": "The DFT code and BoltzTraP2 26.3.1"}, "notes": ["A carrier's mass is the harmonic mean over directions.", "The distance to the next band is the least at one k-point, among the states within 0.1 eV of the edge.", "The moments are held in their order, which a real crystal may have lost at 300 K. Another order, even of nearly the same energy, can halve or double a heavy mass.", "Values are capped at 50 mₑ. A heavier mass is only rough, and the interpolation's noise can make it far too light.", "The remaining notes are on the crystal's structure and ground state.", "r²SCAN+rVV10 can choose the wrong magnetic order, or give one to a crystal that really has none."], "caution": "Some of these results are doubtful; see the notes after them.", "values": {"electron_mass_mₑ": 4.0, "electron_masses_by_direction_mₑ": {"along a": 2.1, "along b": 3.6, "along c": "over 50"}, "electron_density_of_states_mass_mₑ": 10, "effective_density_of_conduction_states_at_300_K_per_cm3": 8.1e+20, "distance_to_the_next_conduction_band_of_its_spin_eV": 0.21, "hole_mass_mₑ": 2.4, "hole_masses_by_direction_mₑ": {"along b": 1.4, "along a": 1.9, "along c": "over 50"}, "hole_density_of_states_mass_mₑ": 2.8, "effective_density_of_valence_states_at_300_K_per_cm3": 1.2e+20, "distance_to_the_next_valence_band_of_its_spin_eV": 0.02}, "structure": {"cell": {"a": 6.035, "b": 10.325, "c": 14.508}, "sites": [["Cs", "8i", 0, 0, 0.3369], ["Rh", "4a", 0, 0, 0], ["Rh", "8e", 0.25, 0.25, 0], ["S", "16m", 0, 0.1674, 0.1076]], "relaxed_in": "r²SCAN+rVV10", "starting_structure": "a calculated one from the Alexandria database"}, "ground_state": {"method": "r²SCAN+rVV10", "program": "dft", "energy_above_hull_meV_per_atom": 0, "magnetic_order": "antiferromagnetic", "kind_of_order_is_decided_in_this_method": false}, "notes_on_the_results": {"notes": ["Electrons: 2.15 mₑ along a, 3.61 along b and 6100 along c, with a harmonic mean of 4.05. Their density-of-states mass, with all bands and valleys, is 10.1 mₑ. At the edge's own wavevector, the next band of its spin lies 0.38 eV higher. Among the states within 0.1 eV of the edge, that vertical distance falls to about 0.21 eV.", "Holes: 1.41 mₑ along b, 1.85 along a and 1200 along c, with a harmonic mean of 2.40. Their density-of-states mass, with all bands and valleys, is 2.84 mₑ. At the edge's own wavevector, the next band of its spin lies 0.06 eV lower. Among the states within 0.1 eV of the edge, that vertical distance falls to about 0.02 eV.", "The gap of these bands, 0.26 eV, is well under HSE06's, 1.27, but HSE06 can overstate the gaps of such compounds, so either may be the nearer.", "The real crystal may be a metal, without these band edges.", "The magnetic cell is twice as large as the crystal's primitive cell. That folds the bands, so the next band can be the same one, brought from another wavevector.", "The remaining notes are on the crystal's structure and ground state.", "The magnetic order is undecided, since the lowest states are too close to rank with confidence.", "Calculated moments can open a gap as narrow as this crystal's in one that is really a metal, as r²SCAN's do in TaSe₂, though a real gap may also be wider.", "The ground state leaves out spin–orbit coupling, which is strong on Rh, and can change or remove the moments, and with them the order and any gap."], "on_the_method": {"known_error": "We have no test on magnets or on bands as narrow as its electrons', whose masses depend strongly on the functional, and whose real carriers often hop as small polarons."}}, "run_times": {"this_property": ["r²SCAN+rVV10 single point with band energies, 6 runs (18 atoms, 96 k-points, spin-polarised): from 12 s (bands at 1 k-point) to 2.0 min (bands at 228 k-points) on 16 vCPUs, summing to 7.2 min.", "BoltzTraP2, band interpolation and Boltzmann transport (18 atoms, 10 bands, 465 irreducible k-points): 5 s on 4 vCPUs (AMD EPYC).", "Together these used 1.9 vCPU-hours."]}}